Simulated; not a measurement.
{"formula": "CaHg3F8", "space_group": "Pm-3m", "property": "refractive index and optical absorption", "method": {"name": "r²SCAN by independent particles, moved to HSE06's gap, without excitons, local fields, phonons or spin–orbit coupling", "program": "dft", "known_error": "In our tests on 54 crystals with direct gaps over 1.2 eV, it missed the refractive index measured below the gap by 3% on average, while Abbe numbers were about a quarter too high, and absorption near the edge was often only half the measured."}, "notes": ["If p, d or f levels of Hg form a band edge, spin–orbit coupling mixes them, which can brighten a weak or forbidden transition, though not one that parity forbids.", "The onsets share the error of HSE06's gap. In our tests on 150 semiconductors to which it gave 1 to 4 eV, HSE06 missed the measured gap by 0.3 eV on average, and was up to about 1 eV too narrow in ionic ones.", "The remaining notes are on the crystal's structure and ground state.", "The gap of a halide in r²SCAN is typically 25 to 35% too narrow, by our tests.", "With spin–orbit coupling a gap in r²SCAN is usually too narrow, so it needn't be nearer the real one than the gap without."], "caution": "Some of these results are doubtful; see the notes after them.", "structure": {"cell": {"a": 5.524}, "sites": [["Ca", "1a", 0, 0, 0], ["Hg", "3c", 0, 0.5, 0.5], ["F", "8g", 0.2466, 0.2466, 0.2466]], "relaxed_in": "r²SCAN", "starting_structure": "a calculated one from the Alexandria database"}, "values": {"refractive_index_at_long_wavelengths": 1.69, "electronic_permittivity": 2.85, "refractive_index_at_589_nm": 1.71, "abbe_number": 39, "onset_of_direct_absorption_at_1_per_μm_eV": 4.66, "onset_above_band_gap_eV": 0.95, "onset_of_direct_absorption_at_10_per_μm_eV": 5.19, "direct_absorption_at_589_nm_per_μm": 0, "efficiency_of_an_ideal_solar_cell_0.5_μm_thick_by_direct_absorption_percent": 0.0}, "ground_state": {"method": "r²SCAN", "program": "dft", "energy_above_hull_meV_per_atom": 0, "magnetic_order": "none"}, "notes_on_the_results": {"notes": ["Every transition is moved up by 1.37 eV, which makes the least direct gap 3.71 eV, as in HSE06. That is also its band gap.", "The transition across r²SCAN's least direct gap, at Γ, is forbidden or nearly so: its Kane energy 2|p|²/m is under 0.01 eV. The first transition at that point whose mean Kane energy is 1 eV or more lies 1.29 eV higher.", "Direct absorption that is under 1 per μm, but can still matter in a thick piece, begins at the least direct gap of 3.71 eV.", "Up to 11 eV, the mean ε₂, smoothed by 0.1 eV, has peaks of 1.7 at 6.7 eV, 2.2 at 8.7 eV and 1.3 at 10.4 eV.", "Spin–orbit coupling, which is left out, narrows the least direct gap by 0.33 eV, and may move the onsets by as much."]}, "run_times": {"this_property": ["HSE06 single point with band energies (12 atoms, 54 k-points, bands at 3 k-points): 24 s on 16 vCPUs (Intel Xeon).", "r²SCAN single point with independent-particle optics (12 atoms, 5×5×5 k-mesh, 105 bands, k·p interpolation between the k-points): 24 s on 4 vCPUs (Intel Xeon).", "r²SCAN single point with independent-particle optics (12 atoms, 5×5×5 k-mesh, 1 k-point for the optics, 23 empty bands): 8 s on 4 vCPUs (Intel Xeon).", "Together these used 8.5 vCPU-minutes."]}}